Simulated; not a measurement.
{"fragment": "SiH3CH3", "formula": "SiCH6", "face": "Mo(110)", "about": "Part of a network of reactions for the thermal atomic layer deposition of Mo on itself. The slab was cut from the crystal at rev-vdW-DF2's lattice (a = 3.149 Å), and is 6.7 Å thick, with its lowest 50% of atoms held. In rev-vdW-DF2's tests of this slab with Cl, CO and an adatom, a finer k-mesh than the energies' moved an energy of adsorption by up to 0.03 eV (1.5%), a wider cell (where the site was the same) by 0.02 eV (0.8%), and more held layers by 0.02 eV (0.9%), where the percentages are of those energies' mean size. ", "method": "Plane-wave PAW DFT. rev-vdW-DF2 made the structures and vibrations, from starts that learned potentials proposed, and r²SCAN+rVV10, optB88-vdW and RPBE are single points on those structures. optB88-vdW is close kin to rev-vdW-DF2, so their agreement shows little, and RPBE has no dispersion, so it binds large fragments too weakly. A star marks what is adsorbed. Each fragment is alone in its cell on a clean face, where a film that grows is crowded and rough. Energies are electronic, with no zero-point energy unless they say so. The slab is Mo64, with its lowest 32 atoms held, in a cell of 1.12 nm² by 25 Å, with a dipole correction. Its k-mesh is 2×2 shifted for structures and 3×3 for energies, which are extrapolated from a Gaussian smearing of 0.2 eV. Each energy had a search for lower electronic states. rev-vdW-DF2's also tested for a magnet, and the other methods have spin only where it found one. Free molecules and solids were relaxed in rev-vdW-DF2 too, in cells and meshes of their own, and each method has one cutoff for them and the slab. Atoms count as bonded within 1.22 times the sum of their covalent radii plus 0.1 Å, and hollows of different stacking aren't told apart. Wavenumbers are with the slab held still, so by the reduced mass the stretch of a bond to one of its atoms is too low, by up to about half where that atom is much the lighter.", "search": "The learned potential PET-MAD relaxed 40 starts, which were made by bringing the free molecule down onto the face, and as that could put its centre on the slab, 24 more that were docked. It then tried 16 changes to the lowest. Another learned potential relaxed 96 more starts. DFT relaxed 2 of the proposed structures.", "known_errors": ["Against 9 binding energies of H, O and small molecules on Ru, Rh and Ir, derived from measurements, the mean absolute error was 0.33 eV (29% of the mean size) in rev-vdW-DF2, 0.49 (43%) in r²SCAN+rVV10, 0.33 (29%) in optB88-vdW and 0.29 (25%) in RPBE. In rev-vdW-DF2, all of them were too strong. RPBE's error is mostly that of NH₃ and two alkanes, which it binds too weakly or not at all. In rev-vdW-DF2, 7 differences between them of over 0.2 eV (0.61 on average) were 25% off, and 100% had the right sign. So rev-vdW-DF2 missed our pass mark (0.2 eV and 25%, with differences under 50% off and 85% right in sign). Trends between faces are barely tested. No measured case had a halogen, a precursor or a large ligand, or was on Mo or a compound.", "A random 75 early fragments were searched again, about three times as hard and from another seed. In rev-vdW-DF2 that found a state over 0.1 eV lower (3% of a mean formation energy) in 6 of them, by at most 0.8 eV. The larger ones among them had had about 50 to 65 starts on PET-MAD, where later ones have 112."], "first_starts_that_became_something_else_on_PET-MAD": {"SiH2CH3* + H*": 20, "SiCH3* + 3 H*": 11, "SiHCH3* + 2 H*": 7}, "adsorption_energy_eV": {"reaction": "SiH3CH3(g) → SiH3CH3*", "rev-vdW-DF2": -2.03, "r²SCAN+rVV10": -2.32, "optB88-vdW": -1.88, "RPBE": -1.2, "range": "1.12 eV, 60% of their mean size (0.44 eV without RPBE)", "signs": "agree"}, "formation_energy_eV": {"reaction": "CH4(g) + SiH4(g) → SiH3CH3* + H2(g)", "rev-vdW-DF2": -1.78, "r²SCAN+rVV10": -2.06, "optB88-vdW": -1.64, "RPBE": -0.87, "range": "1.19 eV, 75% of their mean size (0.42 eV without RPBE)", "signs": "agree"}, "desorption": {"about": "Whole, by detailed balance with an ideal gas, assuming that every collision sticks with no barrier, on 15 sites a nm². It may react sooner. The adsorbate's atoms vibrate harmonically on a rigid slab, with imaginary modes and those under 50 cm⁻¹ raised to that, which understates the entropy of what is loosely bound.", "°C": [200, 300, 400], "rev-vdW-DF2_zero_point_change_on_adsorbing_eV": -0.05, "free_energy_of_adsorption_at_10_Pa_eV": {"rev-vdW-DF2": [-0.85, -0.59, -0.34], "r²SCAN+rVV10": [-1.14, -0.88, -0.63], "optB88-vdW": [-0.7, -0.45, -0.2], "RPBE": [-0.02, 0.24, 0.49]}, "log10_rate_constant_per_s": {"rev-vdW-DF2": [-4.9, -1.2, 1.4], "r²SCAN+rVV10": [-8.0, -3.7, -0.8], "optB88-vdW": [-3.4, 0.1, 2.5], "RPBE": [3.9, 6.1, 7.7], "range": [11.9, 9.8, 8.5], "range_without_RPBE": [4.6, 3.8, 3.3]}}, "in_rev-vdW-DF2": {"bonded": "Si to 3 Mo; H to 1 Mo (×2)", "bonds_to_the_slab_Å": {"Si5–Mo(s)": [2.58, 2.58, 2.84], "H7–Mo(s)": [1.82], "H8–Mo(s)": [1.82]}, "own_bonds_Å": {"C1–H2": 1.1, "C1–H3": 1.13, "C1–H4": 1.1, "C1–Si5": 1.92, "Si5–H6": 1.5, "Si5–H7": 1.75, "Si5–H8": 1.75}, "bader_charge_e": -0.57, "bader_charges_e": {"C1": -0.71, "H2": 0.04, "H3": -0.04, "H4": 0.04, "Si5": 1.77, "H6": -0.63, "H7": -0.51, "H8": -0.51}, "work_function_eV": {"clean": 4.84, "with_it": 4.55}, "d_band_centre_of_the_bonded_atoms_when_clean_eV": -0.21, "largest_move_of_a_slab_atom_Å": 0.08, "wavenumbers_cm-1": "80 130 172 194 218 300 346 446 609 619 695 722 828 961 1042 1269 1308 1400 1538 1559 2089 2627 2953 3024", "structure_Å": "C1 0.00 0.00 2.81; H2 -0.62 -0.67 3.43; H3 -0.74 0.53 2.15; H4 0.43 0.80 3.43; Si5 1.44 -1.02 2.07; H6 2.17 -1.54 3.27; H7 0.54 -2.50 1.86; H8 2.54 0.32 1.86; Mo(s) 0.78 -2.50 0.06; Mo(s) -0.19 0.13 0.05; Mo(s) 2.61 0.09 0.06"}, "doubts": ["Some of these results are doubtful; see the notes after them."], "notes_on_the_results": {"doubts": ["In DFT 1 of its 2 starts didn't stay whole, and the lowest of those became SiH2CH3* + H*, so this minimum may be a high and short-lived one, whose energy is no guide to how strongly the face binds it."]}, "run_times": ["a search for a fragment's poses with the learned potential PET-MAD (72 atoms): 267 s on 16 vCPUs (Intel Xeon).", "relaxations with a learned potential, and not DFT (72 atoms): 17 s on one shared H100.", "rev-vdW-DF2 relaxation of a slab, 3 runs (64 to 72 atoms): 29 to 196 s each on 16 vCPUs (AMD EPYC).", "rev-vdW-DF2 single point on a slab, with a search for lower electronic states, 3 runs (64 to 72 atoms): 20 to 481 s each on 16 vCPUs (AMD EPYC).", "r²SCAN+rVV10 single point on a slab, with a search for lower electronic states, 2 runs (64 to 72 atoms): 166 to 368 s each on 16 vCPUs (AMD EPYC, Intel Xeon).", "optB88-vdW single point on a slab, with a search for lower electronic states, 2 runs (64 to 72 atoms): 41 to 246 s each on 16 vCPUs (AMD EPYC, Intel Xeon).", "RPBE single point on a slab, with a search for lower electronic states, 2 runs (64 to 72 atoms): 45 to 56 s each on 16 vCPUs (AMD EPYC).", "rev-vdW-DF2 force constants of an adsorbate by finite differences in the DFT code, 2 runs (72 atoms): 375 to 415 s each on 16 vCPUs (AMD EPYC)."]}